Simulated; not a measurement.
{"formula": "La6C2O3N", "space_group": "C2/m", "property": "relaxed structure and formation energy", "method": {"name": "r²SCAN", "program": "dft", "known_error": "On compounds other than oxides and halides in our tests, it missed measured formation enthalpies by 0.06 eV per atom and volumes by 1.6% on average. Its competing phases and elements may have used any of our builds. Put on one zero, their energies agreed within 0.13 meV per atom in nine of ten, but about one magnetic run in fifty ended in another state."}, "notes": ["A learned potential took the relaxation's first steps, and DFT finished it. No distortion of lower symmetry was looked for, except any that an order of spins or orbitals brings, so the crystal may be unstable against one.", "The hull is built from a list of measured and predicted phases of these elements, in the same method. Most of those were relaxed by a learned potential and then loosely by DFT, which in a few left the potential's cell as it was.", "The states at the Fermi level are averaged over about 0.1 eV.", "A label such as La1 counts that element's sites, in the structure's order.", "The formation energy is relative to double hcp La, graphite, O₂ molecules and N₂ molecules.", "Our list of phases has no other structure of this formula, so none was compared."], "structure": {"cell": {"a": 6.522, "b": 11.305, "c": 6.471, "beta": 109.68}, "sites": [["La", "4i", 0.2505, 0, 0.2446], ["La", "8j", 0.2483, 0.3343, 0.2472], ["C", "4g", 0, 0.1657, 0], ["O", "2c", 0, 0, 0.5], ["O", "4h", 0, 0.3291, 0.5], ["N", "2b", 0, 0.5, 0]], "relaxed_in": "r²SCAN", "before_relaxation": {"source": "a calculated one from the Alexandria database", "space_group": "C2/m", "cell": {"a": 6.525, "b": 11.312, "c": 6.483, "beta": 109.63}, "sites": [["La", "4i", 0.2502, 0, 0.2445], ["La", "8j", 0.2479, 0.3344, 0.2468], ["C", "4g", 0, 0.1654, 0], ["O", "2c", 0, 0, 0.5], ["O", "4h", 0, 0.3286, 0.5], ["N", "2b", 0, 0.5, 0]]}}, "values": {"formation_energy_eV_per_atom": -1.895, "energy_above_hull_meV_per_atom": 29, "cohesive_energy_eV_per_atom": 6.24, "band_gap_eV": 0.0, "states_at_fermi_level_per_eV_per_atom": 0.18, "unenhanced_sommerfeld_coefficient_mJ_per_K2_per_mol_of_atoms": 0.41, "density_g_per_cm3": 6.8, "volume_Å3_per_atom": 18.72, "magnetic_order": "none", "dimensions_of_bonding": 3, "is_polar": false, "nearest_neighbours_Å": {"La–N": 2.62, "La–C": 2.63, "La–O": 2.64}, "neighbours": {"La1": "1 N at 2.62 Å, 2 C at 2.63 Å and 3 O (1 at 2.69 and 2 at 2.70 Å) [LaNC₂O₃ octahedron]", "La2": "1 N at 2.64 Å, 3 O (1 at 2.64 and 2 at 2.66 Å) and 2 C at 2.65 and 2.66 Å [LaNO₃C₂ octahedron]", "C": "6 La (2 at 2.63, 2 at 2.65 and 2 at 2.66 Å)", "O1": "6 La (4 at 2.66 and 2 at 2.69 Å)", "O2": "6 La (2 at 2.64, 2 at 2.66 and 2 at 2.70 Å)", "N": "6 La (2 at 2.62 and 4 at 2.64 Å)"}, "shortest_distances_of_other_pairs_Å": {"La–La": 3.7}, "lowest_mixture_of_other_formulas": [{"formula": "La3CO2", "space_group": "Fddd", "share_of_atoms": 0.5, "formation_energy_eV_per_atom": -2.17, "structure_is_by_analogy": true}, {"formula": "La2ON", "space_group": "R-3m", "share_of_atoms": 0.333, "formation_energy_eV_per_atom": -2.375, "structure_is_from": "Alexandria"}, {"formula": "LaC", "space_group": "P-1", "share_of_atoms": 0.167, "formation_energy_eV_per_atom": -0.287, "structure_is_from": "Alexandria"}], "energy_above_that_mixture_meV_per_atom": 29}, "notes_on_the_results": {"notes": ["Through its 2 C, 3 O and 1 N, each La shares edges with 12 La, and corners with 6 La (La–N/C/O–La 177 to 180°).", "No lower state came from starting with parallel spins."]}, "run_times": {"relaxation_and_ground_state": ["The learned potential PET-MAD, first guess at the structure, which DFT may not use (12 atoms): 12 s on 4 vCPUs (Intel Xeon).", "r²SCAN single point, 2 runs (12 atoms): 16 s (36 k-points, spin-polarised) and 19 s (160 k-points, light settings) on 4 vCPUs (AMD EPYC).", "r²SCAN single point, 3 runs (12 atoms): from 10 s (160 k-points, spin-polarised, light settings) to 16 s (432 k-points) on 16 vCPUs (AMD EPYC), summing to 37 s.", "r²SCAN relaxation (12 atoms, 192 k-points, 8 steps): 25 s on 16 vCPUs (AMD EPYC).", "r²SCAN single point with band energies (12 atoms, 6×6×6 k-mesh, bands at 282 k-points): 20 s on 16 vCPUs (AMD EPYC).", "Together these used 25 vCPU-minutes."]}}